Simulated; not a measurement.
{"formula": "WNCl3", "space_group": "P-1", "property": "effective masses", "method": {"name": "r²SCAN+rVV10 without spin–orbit coupling or phonons, as the bare bands' conductivity masses, averaged over each edge's carriers at 300 K", "program": "The DFT code and BoltzTraP2 26.3.1"}, "notes": ["A carrier's mass is the harmonic mean over directions.", "The distance to the next band is the least at one k-point, among the states within 0.1 eV of the edge.", "Spin–orbit coupling on its heavy atoms can change the masses markedly.", "Coordinates of k are in the reciprocal axes of the conventional cell.", "The remaining notes are on the crystal's structure and ground state.", "The gap of a halide in r²SCAN+rVV10 is typically 25 to 35% too narrow, by our tests."], "caution": "Some of these results are doubtful; see the notes after them.", "structure": {"cell": {"a": 7.808, "b": 8.139, "c": 9.092, "alpha": 98.05, "beta": 106.27, "gamma": 112.07}, "sites": [["W", "2i", 0.0138, 0.0582, 0.2282], ["W", "2i", 0.1284, 0.3552, 0.6205], ["N", "2i", 0.063, 0.2251, 0.3927], ["N", "2i", 0.0556, 0.1638, 0.6886], ["Cl", "2i", 0.07, 0.231, 0.0458], ["Cl", "2i", 0.193, 0.652, 0.4755], ["Cl", "2i", 0.2202, 0.5835, 0.8434], ["Cl", "2i", 0.3212, 0.0631, 0.2882], ["Cl", "2i", 0.3228, 0.048, 0.8846], ["Cl", "2i", 0.4483, 0.4087, 0.6608]], "relaxed_in": "r²SCAN+rVV10", "starting_structure": "a calculated one from the Materials Project"}, "values": {"electron_mass_mₑ": 5.7, "electron_masses_by_direction_mₑ": {"at 8° from [1−11]": 3.1, "at 12° from [110]": 8.2, "at 14° from [011]": 14}, "electron_mass_within_layers_mₑ": 5.7, "electron_density_of_states_mass_mₑ": 11, "effective_density_of_conduction_states_at_300_K_per_cm3": 8.9e+20, "conduction_bottom_at": "zone-boundary point k = (0.5, 0, 0)", "distance_to_the_next_conduction_band_eV": 0.01, "hole_mass_mₑ": 2.6, "hole_masses_by_direction_mₑ": {"at 5° from c": 1.1, "at 7° from b": 4.4, "at 6° from the normal to the bc plane": 32}, "hole_mass_within_layers_mₑ": 1.8, "hole_density_of_states_mass_mₑ": 3.8, "effective_density_of_valence_states_at_300_K_per_cm3": 1.9e+20, "valence_top_at": "zone-boundary point k = (0.5, 0, 0)", "distance_to_the_next_valence_band_eV": 0.11}, "ground_state": {"method": "r²SCAN+rVV10", "program": "dft", "energy_above_hull_meV_per_atom": 3, "magnetic_order": "none"}, "notes_on_the_results": {"on_the_method": {"known_error": "We have no test on bands as narrow as its electrons', whose masses depend strongly on the functional, and whose real carriers often hop as small polarons, while in our tests the holes' masses of nine semiconductors were 13% off HSE06's."}}, "run_times": {"this_property": ["r²SCAN+rVV10 single point with band energies, 6 runs (20 atoms, 3×3×3 k-mesh): from 5 s (bands at 1 k-point) to 41 s (bands at 320 k-points) on 16 vCPUs, summing to 2.4 min.", "BoltzTraP2, band interpolation and Boltzmann transport (20 atoms, 9 bands, 596 irreducible k-points): 12 s on 4 vCPUs (AMD EPYC).", "Together these used 39 vCPU-minutes."]}}